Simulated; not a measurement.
{"formula": "Sc6InGa2", "space_group": "Immm", "property": "magnetic ground state among collinear orders", "method": {"name": "r²SCAN", "program": "dft", "known_error": "On metals with no moment on V to Ni or in an f shell in our tests, it told rightly whether a magnet has a net moment or is an antiferromagnet in 4 of 7, gave moments to 7 of 18 that have no magnetic order, and made weak magnets' moments several times too large. Its competing phases and elements may have used any of our builds. Put on one zero, their energies agreed within 0.13 meV per atom in nine of ten, but about one magnetic run in fifty ended in another state."}, "values": {"magnetic_order": "none", "kind_of_order_is_decided_in_this_method": true, "net_moment_μB_per_formula_unit": 0.0}, "structure": {"cell": {"a": 8.926, "b": 8.981, "c": 9.969}, "sites": [["Sc", "8l", 0, 0.2969, 0.319], ["Sc", "8m", 0.2028, 0, 0.2424], ["Sc", "8n", 0.1858, 0.2796, 0], ["In", "2a", 0, 0, 0], ["In", "2c", 0.5, 0.5, 0], ["Ga", "4e", 0.3484, 0, 0], ["Ga", "4j", 0.5, 0, 0.3764]], "relaxed_in": "r²SCAN", "starting_structure": "a calculated one from the Alexandria database"}, "ground_state": {"method": "r²SCAN", "program": "dft", "energy_above_hull_meV_per_atom": 24}, "notes_on_the_results": {"notes": ["No lower state came from starting with parallel or opposed spins. The first, coarse run had moments, which died in the relaxation."]}}